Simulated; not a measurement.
{"fragment": "AlHCl", "formula": "AlHCl", "face": "Ru(0001)", "about": "Part of a network of reactions for the thermal atomic layer deposition of Ru on itself. The slab was cut from the crystal at rev-vdW-DF2's lattice (a = 2.711, c = 4.276 Å), and is 6.4 Å thick, with its lowest 50% of atoms held. In rev-vdW-DF2's tests of this slab with Cl, CO and an adatom, a finer k-mesh than the energies' moved an energy of adsorption by up to 0.01 eV (0.5%), a wider cell (where the site was the same) by 0.01 eV (0.6%), and more held layers by 0.07 eV (3.3%), where the percentages are of those energies' mean size.", "method": "Plane-wave PAW DFT. rev-vdW-DF2 made the structures and vibrations, from starts that learned potentials proposed, and r²SCAN+rVV10, optB88-vdW and RPBE are single points on those structures. optB88-vdW is close kin to rev-vdW-DF2, so their agreement shows little, and RPBE has no dispersion, so it binds large fragments too weakly. A star marks what is adsorbed. Each fragment is alone in its cell on a clean face, where a film that grows is crowded and rough. Energies are electronic, with no zero-point energy unless they say so. The slab is Ru64, with its lowest 32 atoms held, in a cell of 1.02 nm² by 22.5 Å, with a dipole correction. Its k-mesh is 2×2 shifted for structures and 3×3 shifted for energies, which are extrapolated from a Gaussian smearing of 0.2 eV. Each energy had a search for lower electronic states. rev-vdW-DF2's also tested for a magnet, and the other methods have spin only where it found one. Free molecules and solids were relaxed in rev-vdW-DF2 too, in cells and meshes of their own, and each method has one cutoff for them and the slab. Atoms count as bonded within 1.22 times the sum of their covalent radii plus 0.1 Å, and hollows of different stacking aren't told apart. Wavenumbers are with the slab held still, so by the reduced mass the stretch of a bond to one of its atoms is too low, by up to about half where that atom is much the lighter.", "search": "The learned potential PET-MAD relaxed 40 starts, which were made by docking it at random sites. It then tried 16 changes to the lowest. Another learned potential relaxed 96 more starts. DFT relaxed 2 of the proposed structures.", "known_errors": ["Against 9 binding energies of H, O and small molecules on Ru, Rh and Ir, derived from measurements, the mean absolute error was 0.33 eV (29% of the mean size) in rev-vdW-DF2, 0.49 (43%) in r²SCAN+rVV10, 0.33 (29%) in optB88-vdW and 0.29 (25%) in RPBE. In rev-vdW-DF2, all of them were too strong. RPBE's error is mostly that of NH₃ and two alkanes, which it binds too weakly or not at all. In rev-vdW-DF2, 7 differences between them of over 0.2 eV (0.61 on average) were 25% off, and 100% had the right sign. So rev-vdW-DF2 missed our pass mark (0.2 eV and 25%, with differences under 50% off and 85% right in sign). Trends between faces are barely tested. No measured case had a halogen, a precursor or a large ligand, or was on Mo or a compound.", "In all 26 whole reactions that were checked against tabulated enthalpies (of metal halides, carbonyls and RuO₄), all four methods put the way from the gaseous precursor to the film too far uphill, by a mean 1.6 to 1.9 eV a molecule (47% to 57% of the mean size). Their spread doesn't show this error, and how it's shared among the steps is unknown.", "A random 75 early fragments were searched again, about three times as hard and from another seed. In rev-vdW-DF2 that found a state over 0.1 eV lower (3% of a mean formation energy) in 6 of them, by at most 0.8 eV. The larger ones among them had had about 50 to 65 starts on PET-MAD, where later ones have 112."], "first_starts_that_became_something_else_on_PET-MAD": {"AlCl* + H*": 9, "AlH* + Cl*": 3, "Al* + Cl* + H*": 1}, "formation_energy_eV": {"reaction": "Al(solid) + HCl(g) → AlHCl*", "rev-vdW-DF2": -3.21, "r²SCAN+rVV10": -3.48, "optB88-vdW": -3.3, "RPBE": -2.71, "range": "0.77 eV, 24% of their mean size (0.27 eV without RPBE)", "signs": "agree"}, "in_rev-vdW-DF2": {"bonded": "Al to 3 Ru; H to 1 Ru", "bonds_to_the_slab_Å": {"Al1–Ru(s)": [2.48, 2.56, 2.57], "H3–Ru(s)": [1.68]}, "own_bonds_Å": {"Al1–Cl2": 2.1, "Al1–H3": 1.95}, "bader_charge_e": 0.72, "bader_charges_e": {"Al1": 1.88, "Cl2": -0.8, "H3": -0.36}, "work_function_eV": {"clean": 5.3, "with_it": 5.63}, "d_band_centre_of_the_bonded_atoms_when_clean_eV": -1.46, "largest_move_of_a_slab_atom_Å": 0.09, "wavenumbers_cm-1": "45 54 112 176 192 356 561 673 1723", "poses_and_their_eV_above_it_on_the_structures_mesh": [["Al to 3 Ru; H to 1 Ru", 0.0], ["Al to 3 Ru; H to 1 Ru", 0.03]], "structure_Å": "Al1 0.00 0.00 1.98; Cl2 -0.02 -0.14 4.08; H3 -0.02 1.93 1.70; Ru(s) -1.41 -0.87 0.02; Ru(s) -0.01 1.57 0.06; Ru(s) 1.39 -0.87 0.02"}, "run_times": ["a search for a fragment's poses with the learned potential PET-MAD (67 atoms): 96 s on 16 vCPUs (AMD EPYC).", "relaxations with a learned potential, and not DFT (67 atoms): 10 s on one shared H100.", "rev-vdW-DF2 relaxation of a slab, 3 runs (64 to 67 atoms): 29 to 69 s each on 16 vCPUs (AMD EPYC).", "rev-vdW-DF2 single point on a slab, with a search for lower electronic states, 3 runs (64 to 67 atoms): 16 to 473 s each on 16 vCPUs (AMD EPYC, Intel Xeon).", "r²SCAN+rVV10 single point on a slab, with a search for lower electronic states, 2 runs (64 to 67 atoms): 130 to 234 s each on 16 vCPUs (AMD EPYC, Intel Xeon).", "optB88-vdW single point on a slab, with a search for lower electronic states, 2 runs (64 to 67 atoms): 32 to 70 s each on 16 vCPUs (AMD EPYC, Intel Xeon).", "RPBE single point on a slab, with a search for lower electronic states, 2 runs (64 to 67 atoms): 24 to 37 s each on 16 vCPUs (AMD EPYC).", "rev-vdW-DF2 force constants of an adsorbate by finite differences in the DFT code (67 atoms): 623 s on 16 vCPUs (Intel Xeon)."]}